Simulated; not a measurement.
{"formula": "NaOsH2Br8", "space_group": "C2/m", "property": "magnetic ground state among collinear orders", "method": {"name": "r²SCAN+rVV10", "program": "dft", "known_error": "On insulators without a U in our tests, it told rightly whether a magnet has a net moment or is an antiferromagnet in 124 of 135, missed measured ordered moments by 0.4 μB on average, and gave an order to 9 of 22 that really have none. Its competing phases and elements may have used any of our builds. Put on one zero, their energies agreed within 0.13 meV per atom in nine of ten, but about one magnetic run in fifty ended in another state."}, "notes": ["The moments are spins alone, and a site's is that within a sphere whose radius is about 0.4 of its atom's shortest bond. That holds only a third to three quarters of a 4d or 5d ion's spin.", "A label such as Br3 counts that element's sites, in the structure's order.", "The values with spin–orbit coupling rest on a further run, with no atom moved and the spins started along c. All the others leave it out.", "Without a U, the gap in r²SCAN+rVV10 of a compound with moments on an open d shell can be several times too narrow.", "The magnetic orders were compared without spin–orbit coupling, which is strong on Os, and can change which is lowest."], "caution": "Some of these results are doubtful; see the notes after them.", "structure": {"cell": {"a": 10.314, "b": 7.74, "c": 8.004, "beta": 92.36}, "sites": [["Na", "2a", 0, 0, 0], ["Os", "2c", 0, 0, 0.5], ["H", "4i", 0.2744, 0, 0.8039], ["Br", "4i", 0.2387, 0, 0.5071], ["Br", "4i", 0.2885, 0, 0.9852], ["Br", "8j", 0.0031, 0.2296, 0.715]], "relaxed_in": "r²SCAN+rVV10", "starting_structure": "a calculated one from the Alexandria database"}, "values": {"magnetic_order": "antiferromagnetic", "kind_of_order_is_decided_in_this_method": true, "net_moment_μB_per_formula_unit": 0.0, "site_moments_μB": {"Os": [1.68, -1.68], "Br3": [0.07, -0.07], "Br1": [0.08, -0.08]}, "with_spin_orbit": {"sizes_of_spin_moments_μB": {"Os": 1.59}}, "without_it_on_the_same_k_points": {"sizes_of_spin_moments_μB": {"Os": 1.68}}, "list_of_orders": [{"order": "the ground state's order (spins opposed in all of the Os–Os pairs at 6.47 Å and all at 7.99 Å)", "energy_meV_per_magnetic_atom": -30}, {"order": "spins opposed in all of the Os–Os pairs at 6.47 Å and none at 7.99 Å", "energy_meV_per_magnetic_atom": -29}, {"order": "spins opposed in half of the Os–Os pairs at 6.47 Å and all at 7.99 Å", "energy_meV_per_magnetic_atom": -18.9}, {"order": "spins opposed in half of the Os–Os pairs at 6.47 Å and none at 7.99 Å", "energy_meV_per_magnetic_atom": -18.1}, {"order": "parallel spins", "energy_meV_per_magnetic_atom": 0}]}, "ground_state": {"method": "r²SCAN+rVV10", "program": "dft", "energy_above_hull_meV_per_atom": 8}, "notes_on_the_results": {"notes": ["By their coarse meshes of k-points, the list's energies can be several meV off.", "The crystal's relaxation began in space group P-1 with 12 atoms in the primitive cell, and ended within 0.03 Å of the higher symmetry of space group C2/m.", "Spins are opposed in all of the Os–Os pairs at 6.45 Å and in none at 7.74 Å. With its spins parallel, the net moment is 3.00 μB per formula unit, which counts the spin outside the spheres too.", "This is the lowest state found from 11 collinear starts. The list's distances and energies, per Os, are from rougher runs with fewer k-points, on the structure relaxed from parallel spins. With the two compared states relaxed and with the full k-points, this state lies 31 meV per Os below parallel spins. The list leaves out further states, from −1.1 up."]}}